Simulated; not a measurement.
{"formula": "La5Ga2Bi2", "space_group": "Cmce", "property": "magnetic ordering temperature, exchange couplings and magnons", "method": {"name": "r²SCAN linear response, with a classical Monte Carlo", "program": "The DFT code and UppASD 6.0.2"}, "notes": ["The spins are turned slightly, with all the electrons free to relax, and the energy is mapped on E = −Σ J e·e over pairs of unit vectors, so a positive J favours parallel spins.", "The Curie–Weiss temperature is much rougher than an ordering temperature, and can have the wrong sign where couplings compete.", "A coupling's neighbours are the number of such pairs that an atom of its first site has, on average.", "An element's sites are numbered as they come in the structure.", "The values leave out spin–orbit coupling.", "The remaining notes are on the crystal's structure and ground state.", "r²SCAN+rVV10 can give a metal moments that are too large, or that the real one lacks, and can choose the wrong order."], "caution": "Some of these results are doubtful; see the notes after them.", "values": {"curie_temperature_K": 80, "mean_field_temperature_K": 92, "curie_weiss_temperature_K": 92, "model_keeps_the_order": true, "magnon_bandwidth_meV": 57, "mean_spins_with_what_they_induce_μB": {"La1": 1.05}, "chief_couplings": [{"pair": "La1–La1", "distance_Å": 5.98, "neighbours": 4, "J_meV": 2.22}, {"pair": "La1–La1", "distance_Å": 8.45, "neighbours": 4, "J_meV": 1.06}, {"pair": "La1–La1", "distance_Å": 9.16, "neighbours": 8, "J_meV": 0.27}, {"pair": "La1–La1", "distance_Å": 11.95, "neighbours": 4, "J_meV": 0.5}, {"pair": "La1–La1", "distance_Å": 12.46, "neighbours": 4, "J_meV": 0.19}, {"pair": "La1–La1", "distance_Å": 12.46, "neighbours": 12, "J_meV": 0.09}, {"pair": "La1–La1", "distance_Å": 13.37, "neighbours": 8, "J_meV": 0.44}]}, "structure": {"cell": {"a": 16.253, "b": 8.455, "c": 8.452}, "sites": [["La", "4a", 0, 0, 0], ["La", "16g", 0.1302, 0.1736, 0.3291], ["Ga", "8f", 0, 0.1176, 0.6167], ["Bi", "8d", 0.2065, 0, 0]], "relaxed_in": "r²SCAN+rVV10", "starting_structure": "a calculated one from the Alexandria database"}, "ground_state": {"method": "r²SCAN+rVV10", "program": "dft", "energy_above_hull_meV_per_atom": 15, "magnetic_order": "ferromagnetic"}, "notes_on_the_results": {"notes": ["No d or f shell in it has a moment of over 0.25 μB, so the model takes the atoms with the largest moments for its spins. Such moments needn't act as rigid spins, so its temperatures may be far off.", "In this calculation it is a metal. The moment on La2 (0.16 μB) counts as induced, and not as a spin. Induced moments are by Hirshfeld's partitioning.", "All of one atom's couplings add up to: La1 +23.9 meV. The model fades them out between 12 and 24 Å, and each sum is of the faded ones, though the chief couplings are given whole.", "In the model this order is stable against every small turn, so no spiral, canting or other order lies lower.", "Moments this small change their size as they turn, which the model leaves out, so the temperatures may be wrong by a factor of two or more.", "The magnons are from linear spin-wave theory without anisotropy, and the stiffness D of ħω = Dq² is 686 meV Å², the geometric mean of three principal values that run from 340 to 1000. That is an exchange stiffness A of 0.99 pJ/m. But the long waves depend too much on distant couplings for that to be given as a value. The higher magnons would be broadened by the electrons' spin flips. The model holds these small moments at a fixed size, so its magnons may be far off.", "The response is on a k-mesh of 162 points, with a smearing of 0.1 eV.", "A metal's distant couplings converge slowly. In our test on 142 metals of up to 16 atoms, by the force theorem, a k-mesh 1.5 times as fine, with the couplings faded out by 36 Å, changed the mean-field temperature by a median 1%. It changed those stiffnesses and magnon speeds that we would give as values by a median 3%, and one in ten by over 14%, and it reversed the order's stability against small turns in 9 of the metals."]}, "run_times": {"this_property": ["r²SCAN single point (18 atoms, 36 k-points, spin-polarised, light settings): 43 s on 4 vCPUs (Intel Xeon).", "r²SCAN single point with exchange couplings (18 atoms, 162 k-points, spin-polarised): 25 min on 16 vCPUs (Intel Xeon).", "UppASD, classical Heisenberg Monte Carlo temperature scan with the model's ground state and spin waves (2 spins and 186 couplings per cell, supercells of some thousands of spins): 1.9 min on 2 vCPUs (AMD EPYC).", "Together these used 6.7 vCPU-hours."]}}